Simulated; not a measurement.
{"formula": "BaAlSi", "space_group": "P6_3/mmc", "property": "relaxed structure and formation energy", "method": {"name": "r²SCAN", "program": "dft", "known_error": "On alloys and other crystals with few anions or none in our tests, it missed measured formation enthalpies by 0.05 eV per atom and volumes by 1.5% on average. Its competing phases and elements may have used any of our builds. Put on one zero, their energies agreed within 0.13 meV per atom in nine of ten, but about one magnetic run in fifty ended in another state."}, "notes": ["A learned potential took the relaxation's first steps, and DFT finished it. No distortion of lower symmetry was looked for, except any that an order of spins or orbitals brings, so the crystal may be unstable against one.", "The hull is built from a list of measured and predicted phases of these elements, in the same method. Most of those were relaxed by a learned potential and then loosely by DFT, which in a few left the potential's cell as it was.", "The states at the Fermi level are averaged over about 0.1 eV.", "A label such as Ba1 counts that element's sites, in the structure's order.", "The formation energy is relative to bcc Ba, fcc Al and diamond Si."], "caution": "Some of these results are doubtful; see the notes after them.", "structure": {"cell": {"a": 4.304, "c": 31.264}, "sites": [["Ba", "2a", 0, 0, 0], ["Ba", "4e", 0, 0, 0.1667], ["Al", "2c", "1/3", "2/3", 0.25], ["Al", "4f", "1/3", "2/3", 0.0836], ["Si", "2d", "1/3", "2/3", 0.75], ["Si", "4f", "1/3", "2/3", 0.583]], "relaxed_in": "r²SCAN", "before_relaxation": {"source": "a guess, made by putting other elements into another crystal's structure, and relaxing or resizing it with learned potentials", "space_group": "P6_3/mmc", "cell": {"a": 4.307, "c": 31.072}, "sites": [["Ba", "2a", 0, 0, 0], ["Ba", "4e", 0, 0, 0.1669], ["Al", "2c", "1/3", "2/3", 0.25], ["Al", "4f", "1/3", "2/3", 0.0836], ["Si", "2d", "1/3", "2/3", 0.75], ["Si", "4f", "1/3", "2/3", 0.5839]]}}, "values": {"formation_energy_eV_per_atom": -0.47, "energy_above_hull_meV_per_atom": 0, "cohesive_energy_eV_per_atom": 3.9, "band_gap_eV": 0.0, "states_at_fermi_level_per_eV_per_atom": 0.46, "unenhanced_sommerfeld_coefficient_mJ_per_K2_per_mol_of_atoms": 1.09, "density_g_per_cm3": 3.82, "volume_Å3_per_atom": 27.87, "magnetic_order": "none", "dimensions_of_bonding": 3, "is_polar": false, "nearest_neighbours_Å": {"Al–Si": 2.49, "Ba–Si": 3.59, "Ba–Al": 3.6}, "neighbours": {"Ba1": "6 Si at 3.59 Å, 6 Al at 3.61 Å and 6 Ba at 4.30 Å", "Ba2": "6 Al at 3.60 Å, 6 Si (3 at 3.60 and 3 at 3.61 Å) and 6 Ba at 4.30 Å", "Al1": "3 Si at 2.49 Å and 6 Ba at 3.60 Å", "Al2": "3 Si at 2.49 Å and 6 Ba (3 at 3.60 and 3 at 3.61 Å)", "Si1": "3 Al at 2.49 Å and 6 Ba at 3.60 Å", "Si2": "3 Al at 2.49 Å and 6 Ba (3 at 3.59 and 3 at 3.61 Å)"}, "lowest_mixture_of_other_formulas": [{"formula": "Ba3Al4Si2", "space_group": "Cmcm", "share_of_atoms": 0.5, "formation_energy_eV_per_atom": -0.414, "structure_is_from": "our own calculations"}, {"formula": "Ba7Al4Si9", "space_group": "Fmm2", "share_of_atoms": 0.444, "formation_energy_eV_per_atom": -0.474, "structure_is_by_analogy": true}, {"formula": "BaAl2Si2", "space_group": "Pnma", "share_of_atoms": 0.056, "formation_energy_eV_per_atom": -0.369, "structure_is_from": "the Materials Project"}], "energy_above_that_mixture_meV_per_atom": -32}, "notes_on_the_results": {"notes": ["Another structure of this formula, one built by analogy with a form of CaAlSi, in space group P-6m2, is level with the crystal, and has nearly the same volume.", "The relaxed crystal is itself among the listed phases, one built by analogy with a form of CaAlSi.", "No lower state came from starting with parallel or opposed spins. The first, coarse run had moments, which died in the relaxation."]}, "run_times": {"relaxation_and_ground_state": ["The learned potential PET-MAD, first guess at the structure, which DFT may not use (18 atoms): 15 s on 4 vCPUs (AMD EPYC).", "r²SCAN single point, 2 runs (18 atoms): 14 s (128 k-points, light settings) and 31 s (27 k-points, spin-polarised) on 4 vCPUs (Intel Xeon).", "r²SCAN single point, 8 runs: from 9 s (18 atoms, 128 k-points, spin-polarised, light settings) to 1.8 min (36 atoms, 64 k-points, spin-polarised, light settings) on 16 vCPUs, summing to 4.0 min.", "r²SCAN relaxation, 2 runs (18 atoms, 162 k-points, spin-polarised, 4 steps): 29 to 36 s each on 16 vCPUs (Intel Xeon).", "r²SCAN single point with band energies (18 atoms, 162 k-points, bands at 74 k-points): 27 s on 16 vCPUs (Intel Xeon).", "Together these used 92 vCPU-minutes."]}}